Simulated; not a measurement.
{"formula": "Li2WO3(TeO3)", "space_group": "P2_1/c", "property": "orbital make-up of the electronic states", "method": {"name": "r²SCAN, with Löwdin's projections of the states", "program": "our DFT code", "known_error": "In our tests on 61 crystals, our DFT code and VASP agreed within 0.05 eV on a centre and 1 point on a share nine times in ten, but another choice of orbitals often changes a share by 10 to 60% of itself, and typically moves a centre by 0.1 eV, or by 0.3 for an early metal's d and 0.7 for a metal's p."}, "notes": ["Our DFT code projects the states on free atoms' orbitals, made orthogonal by Löwdin's method, and our own script averages over energy, so counts and shares are approximate.", "A shell's centre is the mean energy of the middle 80% of its filled states, over all its element's atoms, and its marks are the means around their 10% and 90% points. Its count includes its share of the bonds, so a formally empty shell has one too.", "What a shell has below the lowest energy that is counted, as in the 2s bands of N, O and F, is left out, so its count can be short.", "Energies are from the valence-band top, and states are counted down to −12 eV, or −17 for Te 5s. A shell may have gaps between its marks, so its centre is a mean and needn't be a level. Weight in a distant band can pull a mark far out, and the centre too.", "The shares of the highest filled and the lowest empty state are means over any states that are degenerate with them. Those within 0.3 eV can differ, since a flatter band nearby can outweigh that state.", "The rest of the states lies in shells that aren't named, such as most elements' outer s, or in no orbital, as between the atoms. Most metals' empty p shells aren't projected on, so their neighbours' counts and shares take in part of that weight.", "These states are calculated without spin–orbit coupling, which would split Te 5p and W 5d.", "The remaining notes are on the crystal's structure and ground state.", "In a wide-gap oxide of Ti, V, Nb, Ta, Mo or W, the gap in r²SCAN is typically 0 to 15% below the measured edge of absorption, by our tests.", "With spin–orbit coupling a gap in r²SCAN is usually too narrow, so it needn't be nearer the real one than the gap without."], "caution": "The crystal's structure or ground state is in some doubt; see the notes after the results.", "structure": {"cell": {"a": 5.39, "b": 12.977, "c": 8.507, "beta": 124.83}, "sites": [["Li", "4e", 0.0423, 0.0674, 0.2391], ["Li", "4e", 0.262, 0.1449, 0.0192], ["W", "4e", 0.4756, 0.0926, 0.7567], ["Te", "4e", 0.1805, 0.7041, 0.932], ["O", "4e", 0.1582, 0.0564, 0.7629], ["O", "4e", 0.1928, 0.6924, 0.7092], ["O", "4e", 0.2214, 0.2486, 0.6917], ["O", "4e", 0.3058, 0.0211, 0.1622], ["O", "4e", 0.314, 0.0928, 0.5087], ["O", "4e", 0.3299, 0.6569, 0.4678]], "relaxed_in": "r²SCAN", "starting_structure": "a measured one from the Crystallography Open Database"}, "values": {"filled_shells": {"W 5d": {"electrons_per_atom": 3.1, "centre_eV": -4.06, "lower_mark_eV": -5.5, "upper_mark_eV": -2.5}, "Te 5s": {"electrons_per_atom": 1.4, "centre_eV": -7.92, "lower_mark_eV": -9.8, "upper_mark_eV": -0.8}, "Te 5p": {"electrons_per_atom": 1.9, "centre_eV": -4.04, "lower_mark_eV": -5.8, "upper_mark_eV": -1.0}, "O 2p": {"electrons_per_atom": 4.9, "centre_eV": -2.48, "lower_mark_eV": -5.1, "upper_mark_eV": -0.7}}, "shares_within_0.3_eV_of_the_valence_band_top_percent": {"O 2p": 77, "Te 5s": 10, "Te 5p": 10, "W 5d": 1, "the rest": 3}, "shares_within_0.3_eV_of_the_conduction_band_bottom_percent": {"W 5d": 51, "O 2p": 26, "Te 5p": 14, "the rest": 8}, "shares_of_the_highest_filled_state_percent": {"O 2p": 75, "Te 5s": 12, "Te 5p": 11, "the rest": 2}, "shares_of_the_lowest_empty_state_percent": {"W 5d": 55, "O 2p": 22, "Te 5p": 11, "Te 5s": 1, "the rest": 11}}, "ground_state": {"method": "r²SCAN", "program": "our DFT code", "energy_above_hull_meV_per_atom": 0, "magnetic_order": "none"}, "notes_on_the_results": {"notes": ["The remaining notes are on the crystal's structure and ground state.", "The ground state's band edges weren't searched for again with spin–orbit coupling, so its gap with that may be too wide."]}, "run_times": {"this_property": ["Our DFT code, r²SCAN single point with density of states (40 atoms, 60 k-points, 440-point k-mesh for the density of states): 96 s on 16 vCPUs (AMD EPYC)."]}}